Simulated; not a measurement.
{"formula": "LiLa2CuO2Te2", "space_group": "P-4m2", "property": "effective masses", "method": {"name": "r²SCAN without spin–orbit coupling or phonons, as the bare bands' conductivity masses, averaged over each edge's carriers at 300 K", "program": "The DFT code and BoltzTraP2 26.3.1", "known_error": "In our tests against HSE06 with spin–orbit coupling, r²SCAN's mean masses were 8% off for the electrons of 12 semiconductors and 13% off for the holes of nine, which were mostly too light."}, "notes": ["A carrier's mass is the harmonic mean over directions.", "The distance to the next band is the least at one k-point, among the states within 0.1 eV of the edge.", "Spin–orbit coupling on its heavy atoms can change the masses markedly.", "Coordinates of k are in the reciprocal axes of the conventional cell.", "The remaining notes are on the crystal's structure and ground state.", "r²SCAN puts Cu's and Ag's filled d levels too high, so such a compound's gap is typically 0.6 to 1.1 eV too narrow, and can close.", "With spin–orbit coupling a gap in r²SCAN is usually too narrow, so it needn't be nearer the real one than the gap without."], "caution": "Some of these results are doubtful; see the notes after them.", "structure": {"cell": {"a": 4.206, "c": 9.451}, "sites": [["Li", "1a", 0, 0, 0], ["La", "2g", 0, 0.5, 0.3764], ["Cu", "1b", 0.5, 0.5, 0], ["O", "1c", 0.5, 0.5, 0.5], ["O", "1d", 0, 0, 0.5], ["Te", "2g", 0, 0.5, 0.8255]], "relaxed_in": "r²SCAN", "starting_structure": "a calculated one from the Open Quantum Materials Database"}, "values": {"electron_mass_mₑ": 1.0, "electron_masses_by_direction_mₑ": {"in the ab plane": 1.1, "along c": 0.92}, "electron_density_of_states_mass_mₑ": 2.0, "effective_density_of_conduction_states_at_300_K_per_cm3": 7e+19, "conduction_bottom_at": "Γ", "distance_to_the_next_conduction_band_eV": 0.0, "hole_mass_mₑ": 0.65, "hole_masses_by_direction_mₑ": {"in the ab plane": 0.47, "along c": 2.8}, "hole_density_of_states_mass_mₑ": 2.1, "effective_density_of_valence_states_at_300_K_per_cm3": 7.4e+19, "valence_top_at": "Γ", "distance_to_the_next_valence_band_eV": 0.0}, "ground_state": {"method": "r²SCAN", "program": "dft", "energy_above_hull_meV_per_atom": 0, "magnetic_order": "none"}, "notes_on_the_results": {"notes": ["Two bands meet at the valence top, to within 5 meV.", "HSE06 puts the conduction bottom near k = (0.48, 0.32, 0), so the electrons' masses may differ from these.", "With spin–orbit coupling the conduction bottom is at a point near k = (0.5, 0.35, 0), so the electrons' masses may differ from these."]}, "run_times": {"this_property": ["r²SCAN single point with band energies, 2 runs (8 atoms, 64 k-points): 11 s (bands at 1 k-point) and 21 s (bands at 40 k-points) on 4 vCPUs (Intel Xeon).", "r²SCAN single point with band energies, 5 runs (8 atoms, 64 k-points): from 9 s (bands at 320 k-points) to 26 s (bands at 245 k-points) on 16 vCPUs (Intel Xeon), summing to 79 s.", "BoltzTraP2, band interpolation and Boltzmann transport (8 atoms, 6 bands, 701 irreducible k-points): 13 s on 4 vCPUs (AMD EPYC).", "Together these used 24 vCPU-minutes."]}}